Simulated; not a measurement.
{"material": "amorphous Si₈₉Ge₁₁ oxide", "nominal_atomic_percent": {"Ge": 3.67, "O": 66.67, "Si": 29.67}, "how_its_cells_were_made": "The learned potential PET-MAD-S 1.6 cooled 6 melts of about 100 atoms (starting temperature 4400 to 4500 K) at 97 to 99 K/ps, with its pressure corrected to DFT's, to 45% of their starting temperature, and then to 300 K in a few ps. VASP, in r²SCAN+rVV10 without spin, then relaxed each glass's atoms and volume at 0 K. Springs kept the hot anions from pairing. So fast a quench leaves more disorder than a real glass has, and the composition may really crystallise or unmix.", "cell": "Number 1 of 6. One cell's values scatter about the glass's.", "atoms_in_the_cell": {"Ge": 4, "O": 68, "Si": 30}, "structure": {"method": "A learned potential's quench, last relaxed in r²SCAN+rVV10 by our DFT code.", "cubic_cell_side_angstrom": 11.382, "positions_angstrom": {"Ge": [[6.81, 8.49, 8.59], [8.74, 8.65, 6.09], [2.51, 0.42, 9.66], [1.05, 1.65, 2.42]], "O": [[4.59, 5.16, 1.89], [4.14, 8.76, 10.39], [3.65, 0.01, 8.39], [6.75, 2.82, 5.84], [4.53, 1.56, 5.54], [5.61, 0.01, 10.05], [6.03, 0.91, 7.56], [6.97, 9.7, 3.19], [4.23, 3.63, 3.98], [0.25, 9.91, 7.21], [11.13, 0.91, 6.26], [1.76, 7.93, 11.21], [10.48, 3.72, 0.93], [11.04, 0.79, 1.73], [10.21, 5.42, 7.87], [3.7, 5.83, 8.16], [2.49, 9.01, 6.06], [0.25, 1.85, 3.95], [10.78, 2.85, 8.31], [3.48, 10.02, 3.57], [8.37, 8.31, 7.79], [9.75, 10.1, 1.17], [1.09, 8.86, 3.94], [2.66, 0.92, 2.56], [2.11, 10.43, 10.64], [2.18, 8.74, 8.66], [2.11, 2.34, 5.52], [6.44, 3.39, 2.54], [0.79, 5.72, 0.8], [1.7, 11.22, 4.98], [5.95, 4.52, 7.73], [6.9, 0.31, 5.09], [10.22, 1.7, 10.57], [9.99, 0.25, 8.42], [7.44, 7.84, 5.19], [8.39, 3.51, 7.69], [1.15, 3.58, 10.65], [6.01, 6.98, 8.5], [6.74, 8.53, 10.34], [1.47, 3.24, 1.83], [6.19, 4.14, 0.05], [3.06, 1.69, 10.73], [5.82, 9.77, 7.94], [6.17, 5.69, 3.84], [5.42, 0.42, 3.07], [8.14, 8.15, 1.33], [5.3, 6.53, 6.08], [3.57, 4.29, 11.08], [10.49, 7.71, 0.03], [6.89, 10.57, 0.79], [0.49, 6.33, 9.62], [10.17, 8.16, 5.2], [9.15, 10.37, 6.26], [5.59, 8.35, 1.26], [4.28, 10.91, 1.02], [5.82, 1.63, 0.66], [7.66, 5.33, 5.93], [8.21, 2.59, 0.64], [1.03, 0.99, 8.99], [1.33, 4.92, 7.49], [10.44, 7.97, 2.59], [2.95, 3.3, 8.73], [0.58, 7.36, 7.17], [9.28, 4.12, 10.05], [5.05, 6.43, 10.97], [10.37, 10.38, 3.67], [8.37, 0.46, 2.82], [3.66, 4.07, 6.36]], "Si": [[5.35, 4.46, 3.14], [5.37, 7.98, 11.07], [0.51, 6.92, 11.12], [1.39, 8.77, 7.26], [2.55, 8.93, 10.22], [0.64, 4.11, 0.73], [10.86, 1.44, 9.1], [6.08, 1.36, 6.0], [9.52, 3.02, 11.22], [2.69, 3.21, 10.31], [3.63, 2.88, 5.29], [6.94, 11.31, 3.5], [7.19, 4.04, 6.8], [3.93, 11.26, 2.58], [4.86, 5.02, 0.31], [9.68, 4.01, 8.48], [6.93, 9.17, 1.64], [9.85, 11.22, 2.36], [2.86, 4.52, 7.68], [6.69, 2.93, 1.0], [5.21, 5.96, 7.6], [5.27, 11.21, 8.49], [9.73, 8.47, 1.24], [10.86, 8.84, 3.88], [6.66, 6.4, 5.21], [0.31, 6.04, 8.04], [10.46, 11.01, 7.0], [5.64, 0.09, 0.28], [2.25, 9.76, 4.63], [0.96, 1.24, 5.25]]}}, "density": {"method": "The volume that VASP's r²SCAN+rVV10 gave after the learned potential's quench.", "known_error": "It was 4% from the measured density (root mean square) in 45 oxide glasses and dense films.", "g_per_cm3": 2.5}, "thermal_conductivity": {"method": "Calculated by the harmonic theory of Allen and Feldman, in r²SCAN+rVV10 without spin, by our plane-wave PAW DFT code. That relaxed the cell's atoms again at its volume, to 0.003 eV/Å, and found its force constants by perturbation theory, at 500 eV and Γ. They were interpolated to 4×4×4 wavevectors, with the long-ranged forces of the Born charges. A mode's diffusivity sums its couplings to the others by the heat flux, and we gave that sum's delta function a Gaussian's standard deviation of 1.5 meV, which is four spacings of the lower half of the modes. The modes have Bose–Einstein statistics, and the structure is frozen at every temperature. Anharmonicity, the long free paths of sound waves, any electrons' heat and a film's interfaces are left out.", "known_error": "It usually reads low, and it failed its check on films. For about 55 bulk oxide glasses at room temperature, it gave a median 0.8 of the measured value, and 0.65 to 1.1 for eight in ten. About a quarter of those were measured as diffusivities, which we multiplied by our own heat capacities. For 19 oxide and nitride films the median was 0.8 too, but that range was 0.5 to 1.6, and it predicted the changes between one laboratory's films no better than assuming none. In–Zn and In–Ga–Zn oxides read 0.45 to 0.75, and no oxide of Hf or Zr could be checked. Other temperatures are nearly unchecked, and the cold values can be much lower still, as Si₃N₄'s was at 100 K.", "at_300_k_w_per_m_k": 0.923, "along_x_y_and_z_at_300_k_w_per_m_k": [0.94, 0.926, 0.903], "by_temperature_w_per_m_k": {"100 K": 0.469, "150 K": 0.649, "200 K": 0.771, "250 K": 0.858, "300 K": 0.923, "400 K": 1.01, "500 K": 1.07, "600 K": 1.1}}, "dielectric_response": {"method": "Perturbation theory in r²SCAN+rVV10 by our DFT code, on a shifted 2×2×2 mesh, with the ions' part from the harmonic modes at Γ. One soft mode can dominate that part in a cell.", "known_error": "These weren't themselves checked against measurements. In 356 oxide cells both constants were a median 2% above those of a method in VASP, whose static constant erred by about 25% against measured oxides. That one was 1.6 to 1.8 times too high for five of nine films with much La or Zr, and only 0.4 to 0.6 of the four highest measured constants, those of Nb₂O₅, SrTa₂O₆, LaLuO₃ and a bismuth borate.", "electronic_dielectric_constant": 2.25, "static_dielectric_constant": 4.16, "mean_born_charges_e": {"Ge": 3.18, "O": -1.61, "Si": 3.23}}, "run_times": ["r²SCAN+rVV10 relaxation, perturbation theory with a field and Allen–Feldman sums in our DFT code (102 atoms): 425 s on 16 vCPUs (AMD EPYC)."]}